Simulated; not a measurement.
{"formula": "Na2Al2O(BO3)2", "space_group": "P-31c", "property": "relaxed structure and formation energy", "method": {"name": "r²SCAN", "program": "dft", "known_error": "On oxides and halides in our tests, it missed measured formation enthalpies by 0.07 eV per atom and volumes by 1% on average. Its competing phases and elements may have used any of our builds. Put on one zero, their energies agreed within 0.13 meV per atom in nine of ten, but about one magnetic run in fifty ended in another state."}, "notes": ["The hull is built from a list of measured and predicted phases of these elements, in the same method. Most of those were relaxed by a learned potential and then loosely by DFT, which in a few left the potential's cell as it was.", "A label such as Na1 counts that element's sites, in the structure's order.", "The formation energy is relative to bcc Na, fcc Al, α-rhombohedral B and O₂ molecules.", "The gap in r²SCAN is typically 20 to 30% too narrow, by our tests."], "caution": "Some of these results are doubtful; see the notes after them.", "structure": {"cell": {"a": 4.821, "c": 15.237}, "sites": [["Na", "2a", 0, 0, 0.25], ["Na", "2b", 0, 0, 0], ["Al", "4f", "1/3", "2/3", 0.1372], ["B", "4f", "1/3", "2/3", 0.6021], ["O", "2c", "1/3", "2/3", 0.25], ["O", "12i", 0.0394, 0.3923, 0.6022]], "relaxed_in": "r²SCAN", "before_relaxation": {"source": "a measured one from the Crystallography Open Database", "space_group": "P-31c", "cell": {"a": 4.811, "c": 15.278}, "sites": [["Na", "2a", 0, 0, 0.25], ["Na", "2b", 0, 0, 0], ["Al", "4f", "1/3", "2/3", 0.1374], ["B", "4f", "1/3", "2/3", 0.5978], ["O", "2c", "1/3", "2/3", 0.25], ["O", "12i", 0.0296, 0.3913, 0.6084]]}}, "values": {"formation_energy_eV_per_atom": -2.773, "energy_above_hull_meV_per_atom": 12, "cohesive_energy_eV_per_atom": 5.97, "band_gap_eV": 5.03, "gap_is_direct": false, "least_direct_gap_eV": 5.06, "density_g_per_cm3": 2.53, "volume_Å3_per_atom": 11.8, "magnetic_order": "none", "dimensions_of_bonding": 3, "is_polar": false, "nearest_neighbours_Å": {"B–O": 1.37, "Al–O": 1.72, "Na–O": 2.38}, "neighbours": {"Na1": "9 O (3 at 2.78 and 6 at 2.89 Å)", "Na2": "6 O at 2.38 Å [NaO₆ octahedron, angles 82 to 98°]", "Al": "4 O (1 at 1.72 and 3 at 1.76 Å) [AlO₄ tetrahedron]", "B": "3 O at 1.37 Å", "O1": "2 Al at 1.72 Å (180° apart) and 3 Na at 2.78 Å", "O2": "1 B at 1.37 Å, 1 Al at 1.76 Å (B–O–Al 130°) and 2 Na at 2.38 and 2.89 Å"}, "shortest_distances_of_other_pairs_Å": {"Na–Al": 3.27, "Al–Al": 3.44, "Na–Na": 3.81}, "lowest_mixture_of_other_formulas": [{"formula": "Na3AlB4O9", "space_group": "P2_1/m", "share_of_atoms": 0.654, "formation_energy_eV_per_atom": -2.624, "structure_is_by_analogy": true}, {"formula": "Al2O3", "space_group": "R-3c", "share_of_atoms": 0.192, "formation_energy_eV_per_atom": -3.308, "structure_is_from": "the Materials Project"}, {"formula": "NaAlO2", "space_group": "Pna2_1", "share_of_atoms": 0.154, "formation_energy_eV_per_atom": -2.814, "structure_is_from": "the Materials Project"}], "energy_above_that_mixture_meV_per_atom": 12}, "measured": ["Measured at an unlisted temperature: a = 4.811 Å and c = 15.278 Å (He et al., Journal of Alloys and Compounds, 2001; COD 1100047). The relaxed volume is 0.1% larger. In the measured cell, the relaxed fractional coordinates put every atom within 0.11 Å of its measured place. One Al atom's 4 nearest O in the measured crystal lie at a mean of 1.69 Å, and in the relaxed one the same atoms lie at a mean of 1.75 Å. One Na atom's 6 nearest O in the measured crystal lie at a mean of 2.46 Å, and in the relaxed one the same atoms lie at a mean of 2.38 Å. Either the calculation or the measurement may be at fault, since published coordinates are often much less sure than the cell.", "Measured: density 2.532 g/cm³ (trigonal, powder, calculated from X-ray cell, X-ray Rietveld refinement).", "Measured: volume 11.78 Å³/atom (diffraction)."], "notes_on_the_results": {"notes": ["A learned potential took the relaxation's first steps, and DFT finished it. Its relaxation looked for no distortion of lower symmetry, except any that an order of spins or orbitals brings. A separate calculation of its harmonic phonons, in the same method, gave an imaginary mode. That may mean that the crystal would distort at 0 K. These values are for the structure as given.", "Through its 9 O, Na1 shares faces with 2 Na, edges with 6 Al, and corners with 6 Na and 6 B. Through its 6 O, Na2 shares faces with 2 Na, and corners with 6 Al and 6 B. Through its 4 O, Al shares edges with 3 Na, and corners with 3 Na, 1 Al (Al–O–Al 180°) and 3 B. Through its 3 O, B shares corners with 6 Na and 3 Al.", "Another structure of this formula, one from the Materials Project in space group Cc, lies 5 meV per atom below the crystal, which counts as a tie, and its volume is about 2% smaller.", "The relaxed crystal is itself among the listed phases, one from the Materials Project, and the Materials Project or the COD lists a sample in its space group.", "No moments survive from a start with parallel spins.", "The band gap is indirect, from a point near k = (0.66, −0.32, 0.02) to Γ. The least direct gap lies at Γ. Here k is in the reciprocal axes of the conventional cell."]}, "run_times": {"relaxation_and_ground_state": ["r²SCAN single point, 2 runs (26 atoms): 7 s (48 k-points, spin-polarised) and 21 s (147 k-points) on 4 vCPUs (AMD EPYC).", "r²SCAN relaxation (26 atoms, 48 k-points, 5 steps): 13 s on 4 vCPUs (Intel Xeon 6975P-C).", "r²SCAN single point with band energies (26 atoms, 48 k-points, bands at 37 k-points): 25 s on 4 vCPUs (Intel Xeon).", "r²SCAN single point with band energies (26 atoms, 48 k-points, bands at 15 k-points): 3 s on one H100 GPU.", "Together these used 4.4 vCPU-minutes and 3 s of an H100."]}}